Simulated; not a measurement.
{"material": "amorphous Si₄₈La₄₇Ti₅ oxide", "family": "silicate, aluminate and oxynitride glasses", "design": {"Al": 0, "Mg": 0, "Sr": 0, "La": 47, "Y": 0, "Sc": 0, "Ta": 0, "Ti": 5, "nitrogen": 0}, "nominal_atomic_percent": {"Si": 17.36, "La": 17.0, "Ti": 1.81, "O": 63.83}, "method": "A learned potential (a NEP fitted to r²SCAN) cooled 16 melts of about 400 atoms from 3660 K at 7 K/ps in LAMMPS. Anions were kept from pairing in the melts, and any percentage of N in the name is of the anions. The densities and neighbours are the potential's, at 300 K, over the 16 that stayed amorphous. The mean coordination counts the anions around a cation, which lie within 3.2 Å of La, 2.1 Å of Si and 2.55 Å of Ti. The neighbours are counted in the same way. The rest are means over small cells, which the potential quenched faster. r²SCAN in the DFT code relaxed the atoms without spin, in a cell whose volume the potential had set, and HSE06 was run on the result. A gap lies between a cell's highest filled and lowest empty levels at Γ, so tail and defect states count. The formation energy is from the elements' crystals and O₂ and N₂ molecules, with no correction. The quench is many orders of magnitude faster than any real melt's, and the glass has no hydrogen or pores, so a deposited film may be denser or lighter. This composition may crystallise or unmix when it is really melted.", "check_against_measurements": {"summary": "This method's density was compared with 56 measurements on bulk silicate, aluminate and oxynitride glasses, of which 23 were new after the potential's last refit. It was 4% low on average and 11% low at worst, in the only glass with Ta, and a change between two glasses was off by 3.7% (root mean square). Only one glass had Ti, and every one with nitrogen also had Mg, Sr, Sc, Y or La. The number density is the same quantity over the known mean mass, so it has the same errors. No deposited film was compared, and nor was any gap, formation energy or coordination number.", "properties": {"density": {"bar": "met", "least_change_taken_as_resolved": "8%"}, "number density": {"bar": "met", "least_change_taken_as_resolved": "8%"}}}, "density_g_per_cm3": {"mean": 4.488, "standard_error": 0.01}, "atoms_per_nm3": {"mean": 68.305, "standard_error": 0.15}, "mean_coordination": {"mean": 5.642, "standard_error": 0.017}, "formation_energy_ev_per_atom": {"mean": -3.35, "standard_error": 0.007}, "r2scan_gap_ev": {"mean": 3.958, "standard_error": 0.114}, "hse06_gap_ev": {"mean": 5.289, "standard_error": 0.116}, "each_glass_density_g_per_cm3": [4.476, 4.593, 4.419, 4.454, 4.517, 4.481, 4.503, 4.435, 4.518, 4.488, 4.482, 4.524, 4.458, 4.515, 4.466, 4.473], "neighbours": {"La": {"O": {"number": 7.356, "distance_angstrom": 2.574}}, "Si": {"O": {"number": 4.002, "distance_angstrom": 1.637}}, "Ti": {"O": {"number": 5.284, "distance_angstrom": 1.956}}}, "small_cells": {"asked": 6, "relaxed": 6, "with_hse06": 6, "whose_relaxation_ended_early": 0, "with_crystalline_order": 0}, "run_times": ["a learned potential's quench at 7 K/ps in LAMMPS, 4 melts to a run, 4 runs (398 to 401 atoms): 3,595 to 5,019 s each on 4 vCPUs (AMD EPYC).", "a learned potential's quench of 6 small cells in LAMMPS (80 atoms): 300 s on 4 vCPUs (AMD EPYC).", "r²SCAN relaxation, 6 runs (78 to 83 atoms): 42 to 97 s each on 16 vCPUs (AMD EPYC, Intel Xeon).", "r²SCAN single point, 6 runs (78 to 83 atoms): 9 to 14 s each on 16 vCPUs (AMD EPYC).", "HSE06 single point, 6 runs (78 to 83 atoms): 18 to 38 s each on 16 vCPUs (AMD EPYC)."]}